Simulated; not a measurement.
{"formula": "LaY2PuO8", "space_group": "Cmmm", "property": "relaxed structure and formation energy", "method": {"name": "r²SCAN", "program": "dft", "known_error": "On compounds of Pa to Cm in our tests, with or without rVV10, it missed over 50 measured formation enthalpies by 0.07 to 0.08 eV per atom and 147 volumes by 2.2% on average."}, "notes": ["A learned potential took the relaxation's first steps, and DFT finished it. No distortion of lower symmetry was looked for, except any that an order of spins or orbitals brings, so the crystal may be unstable against one.", "The values with spin–orbit coupling rest on a further run, with no atom moved and the spins started along c. All the others leave it out. With Pa to Cm we haven't tested the coupling's effect on the formation energy against measurement, and it can differ much between functionals and between programs.", "The hull is built from a list of measured and predicted phases of these elements, in the same method. Most of those were relaxed by a learned potential and then loosely by DFT, which in a few left the potential's cell as it was.", "In our tests the cohesive energies of 22 transition metals missed by 0.4 eV per atom on average, and a compound carries its elements' errors in proportion.", "In our tests the cohesive energies of Th to Cm missed by up to 1 eV per atom.", "The density takes Pu's mass number as 244.", "A label such as O1 counts that element's sites, in the structure's order.", "Our list of phases has no other structure of this formula, so none was compared.", "A partly filled 5f shell has several states in r²SCAN, and a calculation can end in one that is up to 0.1 eV per atom above the lowest, with another gap and another ranking of the magnetic orders.", "The moments on plutonium are the spins alone, without the orbital moment, which opposes the spin and is usually as large or larger. The real moments on plutonium, and their order, may be quite different, or they may vanish.", "Plutonium has no stable isotope, so this crystal is radioactive.", "Its gap is called direct or indirect in the zone of the magnetic cell, which is twice as large as the crystal's primitive cell and folds its bands. r²SCAN puts the filled 5f levels of plutonium too high and the empty ones too low, so the real gap may be much wider than r²SCAN's, as it was by 1.5 to 2 eV in our tests of three dioxides.", "With spin–orbit coupling a gap in r²SCAN is usually too narrow, so it needn't be nearer the real one than the gap without.", "r²SCAN can choose the wrong magnetic order, or give one to a crystal that really has none."], "values": {"formation_energy_eV_per_atom": -3.262, "energy_above_hull_meV_per_atom": 105, "cohesive_energy_eV_per_atom": 6.44, "band_gap_eV": 1.13, "gap_is_direct": false, "least_direct_gap_eV": 1.14, "density_g_per_cm3": 6.19, "volume_Å3_per_atom": 15.39, "magnetic_order": "antiferromagnetic", "kind_of_order_is_decided_in_this_method": true, "net_moment_μB_per_formula_unit": 0.0, "formation_energy_with_spin_orbit_eV_per_atom": -3.316, "band_gap_with_spin_orbit_eV": 0.85, "dimensions_of_bonding": 3, "is_polar": false, "nearest_neighbours_Å": {"Pu–O": 2.0, "Y–O": 2.18, "La–O": 2.28}, "neighbours": {"La": "6 O (2 at 2.28 and 4 at 2.48 Å)", "Y": "6 O (2 at 2.18, 2 at 2.28 and 2 at 2.42 Å) [YO₆ octahedron, uneven bonds, angles 74 to 102°]", "Pu": "6 O (2 at 2.00 and 4 at 2.01 Å) [PuO₆ octahedron, angles 84 to 96°]", "O1": "2 Y at 2.18 Å and 1 La at 2.28 Å", "O2": "1 Pu at 2.00 Å and 2 Y at 2.42 Å", "O3": "1 Pu at 2.01 Å, 1 Y at 2.28 Å and 1 La at 2.48 Å"}, "shortest_distances_of_other_pairs_Å": {"Y–Y": 3.49, "La–Pu": 3.58, "La–Y": 3.99}, "lowest_mixture_of_other_formulas": [{"formula": "Y6PuO12", "space_group": "R-3", "share_of_atoms": 0.475, "formation_energy_eV_per_atom": -3.687, "structure_is_by_analogy": true}, {"formula": "La2PuO6", "space_group": "C2/c", "share_of_atoms": 0.375, "formation_energy_eV_per_atom": -3.366, "structure_is_by_analogy": true}, {"formula": "YPuO4", "space_group": "R-3m", "share_of_atoms": 0.1, "formation_energy_eV_per_atom": -3.519, "structure_is_from": "OQMD"}, {"formula": "O2", "space_group": "C2/m", "share_of_atoms": 0.05, "formation_energy_eV_per_atom": -0.028, "structure_is_from": "the Materials Project"}], "energy_above_that_mixture_meV_per_atom": 105}, "structure": {"cell": {"a": 7.181, "b": 7.191, "c": 7.15}, "sites": [["La", "2a", 0, 0, 0], ["Y", "4l", 0, 0.5, 0.2442], ["Pu", "2d", 0, 0, 0.5], ["O", "4g", 0.3178, 0, 0], ["O", "4h", 0.2786, 0, 0.5], ["O", "8n", 0, 0.1866, 0.291]], "relaxed_in": "r²SCAN", "before_relaxation": {"source": "a calculated one from the Alexandria database", "space_group": "Cmmm", "cell": {"a": 7.243, "b": 7.269, "c": 7.182}, "sites": [["La", "2a", 0, 0, 0], ["Y", "4l", 0, 0.5, 0.244], ["Pu", "2d", 0, 0, 0.5], ["O", "4g", 0.3164, 0, 0], ["O", "4h", 0.2787, 0, 0.5], ["O", "8n", 0, 0.1861, 0.2894]]}}, "notes_on_the_results": {"notes": ["The lowest orders that were compared lie within 1 meV per magnetic atom of each other, so in this method the crystal would order only below about 10 K, if at all, unless other pairs of spins couple more strongly.", "Through its 6 O, La shares edges with 2 Pu, and corners with 8 Y. Through its 6 O, Y shares edges with 2 Y, and corners with 4 La and 4 Pu. Through its 6 O, Pu shares edges with 2 La, and corners with 8 Y.", "The formation energy is relative to double hcp La, hcp Y (ferromagnetic in r²SCAN, unlike the real metal; the moments lower that metal by about 40 meV per Y atom), distorted δ-Pu (not its usual form, antiferromagnetic in r²SCAN, unlike the real metal) and O₂ molecules."]}, "run_times": {"relaxation_and_ground_state": ["The learned potential PET-OMat, first guess at the structure, which DFT may not use (12 atoms): 8 s on 4 vCPUs (AMD EPYC).", "r²SCAN single point, 9 runs: from 8 s (12 atoms, 32 k-points, light settings) to 1.8 min (12 atoms, 216 k-points, spin-polarised) on 4 vCPUs (Intel Xeon), summing to 6.2 min.", "r²SCAN single point, 7 runs (spin-polarised): from 12 s (24 atoms, 16 k-points, light settings) to 2.2 min (24 atoms, 108 k-points) on 16 vCPUs (Intel Xeon), summing to 4.1 min.", "r²SCAN relaxation (12 atoms, 72 k-points, spin-polarised, 7 steps): 40 s on 16 vCPUs (Intel Xeon).", "r²SCAN single point with band energies, 4 runs (24 atoms, spin-polarised): from 40 s (16 k-points, bands at 10 k-points) to 2.7 min (108 k-points, bands at 76 k-points) on 16 vCPUs (Intel Xeon), summing to 7.0 min.", "r²SCAN+SOC single point with band energies, 2 runs (24 atoms, 16 k-points): 4.5 min (bands at 10 k-points) and 27 min (with a search for the band edges over many further k-points) on 16 vCPUs (Intel Xeon).", "Together these used 12 vCPU-hours."]}}